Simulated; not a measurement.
{"formula": "Li2MnO3", "space_group": "C2/m", "property": "magnetic ordering temperature, exchange couplings and magnons", "method": {"name": "r²SCAN+U (U = 1.7 eV on Mn) fit to collinear orders' energies, with a classical Monte Carlo", "program": "The DFT code and UppASD 6.0.2", "known_error": "On oxides and fluorides with a U it was mostly too low, and came within a quarter of the measured ordering temperature for 7 of 9 in our first test but only 1 of 11 in a second, where it gave 0.1 to 2 times the measured one, and it was far too high for a ferromagnetic iodide."}, "notes": ["These values belong to the calculated collinear order, which may well not be the real one, and another order would have others.", "The couplings are from the energies of collinear orders, with the relaxed crystal held. 20 runs were made, in cells of up to 24 atoms. The k-meshes have 48 to 100 points.", "The magnons are from linear spin-wave theory without anisotropy.", "The Curie–Weiss temperature is much rougher than an ordering temperature, and can have the wrong sign where couplings compete.", "A coupling's neighbours are the number of such pairs that an atom of its first site has, on average.", "With the same couplings, quantum spins S would have mean-field and Curie–Weiss temperatures (S + 1)/S times as large as these classical ones.", "With a U the couplings and magnons may still be too strong. Classical spins order too low, which can hide that in the temperature.", "The remaining notes are on the crystal's structure and ground state.", "In our tests on oxides, the gap in r²SCAN with a U missed measured ones by 0.5 eV on average, and was about as often too wide as too narrow.", "r²SCAN+U can choose the wrong magnetic order, or give one to a crystal that really has none."], "caution": "The crystal's structure or ground state is in some doubt; see the notes after the results.", "structure": {"cell": {"a": 4.919, "b": 8.507, "c": 5, "beta": 109.42}, "sites": [["Li", "2a", 0, 0, 0], ["Li", "2d", 0, 0.5, 0.5], ["Li", "4g", 0, 0.3389, 0], ["Mn", "4h", 0, 0.1671, 0.5], ["O", "4i", 0.2191, 0, 0.7272], ["O", "8j", 0.2461, 0.1785, 0.2761]], "relaxed_in": "r²SCAN+U (U = 1.7 eV on Mn)", "starting_structure": "a measured one from the Crystallography Open Database"}, "values": {"neel_temperature_K": 23, "mean_field_temperature_K": 37, "curie_weiss_temperature_K": 34, "model_keeps_the_order": true, "magnon_bandwidth_meV": 9.6, "fastest_magnon_speed_km_per_s": 0.6, "slowest_magnon_speed_km_per_s": 0.21, "mean_spins_with_what_they_induce_μB": {"Mn": 3.0}, "chief_couplings": [{"pair": "Mn–Mn", "distance_Å": 2.84, "neighbours": 3, "spins": "parallel", "J_meV": 2.2}, {"pair": "Mn–Mn", "distance_Å": 4.92, "neighbours": 6, "spins": "parallel", "J_meV": 0.61}, {"pair": "Mn–Mn", "distance_Å": 4.99, "neighbours": 4, "spins": "opposed", "J_meV": 0.09}, {"pair": "Mn–Mn", "distance_Å": 5.66, "neighbours": 1, "spins": "parallel", "J_meV": -1.01}, {"pair": "Mn–Mn", "distance_Å": 5.73, "neighbours": 2, "spins": "opposed", "J_meV": -0.19}, {"pair": "Mn–Mn", "distance_Å": 5.75, "neighbours": 2, "spins": "opposed", "J_meV": -0.15}, {"pair": "Mn–Mn", "distance_Å": 6.4, "neighbours": 6, "spins": "opposed", "J_meV": -0.02}]}, "measured": ["The measured magnetic order is antiferromagnetic, Néel type in the layers, antiferromagnetic between them, at 10 K, by neutron diffraction, on a single crystal (Balamurugan et al., arXiv:1409.0975, 2014).", "The measured Néel temperature is about 36.5 K, by magnetisation, on a single crystal (Balamurugan et al., arXiv:1409.0975, 2014).", "The measured Weiss temperature is −44 K, from the magnetic susceptibility, on a polycrystal (Felner and Bradarić, arXiv:cond-mat/0111211, 2001).", "A real order can be non-collinear, or repeat over a longer distance than any of the few arrangements that are calculated.", "A measured Weiss temperature is the intercept of a fit, and depends on the range that is fitted and on the crystal field as well as on the exchange.", "Measured: Curie-Weiss temperature -44 K (from the magnetic susceptibility, on a polycrystal)."], "ground_state": {"method": "r²SCAN+U", "program": "dft", "energy_above_hull_meV_per_atom": 0, "magnetic_order": "antiferromagnetic", "kind_of_order_is_decided_in_this_method": false}, "notes_on_the_results": {"notes": ["They are fitted to E = −Σ J e·e over pairs of unit vectors, so a positive J favours parallel spins. There are 11 couplings, out to 6.4 Å, which take in those of longer bonds. The fit has no separate term for one bond within that reach. The fit misses the energies by 0.00 meV per spin, where those energies span 7.5 meV per spin.", "All of one atom's couplings add up to: Mn +9.69 meV. In such a sum each counts as positive where it favours this order. In the model, parallel spins lie 0.44 meV per spin above this order, with the structure held.", "In the model this order is stable against every small turn, so no spiral, canting or other order lies lower.", "The remaining notes are on the crystal's structure and ground state.", "The magnetic order is undecided, since the lowest states are too close to rank with confidence.", "The gap depends on the order: in r²SCAN+U and on the same k-points, another state, with a net moment of 3.0 μB per formula unit, has a gap that is 0.29 eV narrower."]}, "run_times": {"this_property": ["r²SCAN+U single point, 13 runs (spin-polarised): from 6 s (12 atoms, 100 k-points) to 31 s (24 atoms, 48 k-points) on 4 vCPUs (AMD EPYC), summing to 2.9 min.", "r²SCAN+U single point, 7 runs (24 atoms, 48 k-points, spin-polarised): 6 to 13 s each on 16 vCPUs (AMD EPYC), summing to 66 s.", "UppASD, classical Heisenberg Monte Carlo temperature scan with the model's ground state and spin waves (4 spins and 48 couplings per cell, supercells of some thousands of spins): 24 s on 16 vCPUs (AMD EPYC).", "Together these used 36 vCPU-minutes."]}}